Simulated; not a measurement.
{"formula": "CuGaTe2", "space_group": "I-42d", "property": "point defect", "of": {"defect": "Ce on Cu's site"}, "method": {"name": "r²SCAN+rVV10 supercell at one k-point, searched from several starting structures in PBEsol, corrected for its size, and set against HSE06's band edges", "program": "VASP 6.6.1, with our DFT code for the band edges and the permittivity, and pydefect 0.10.1 for the correction", "known_error": "Levels of a 4f shell weren't checked against measurement, but in r²SCAN Eu's lay 1.1 and 2.9 eV nearer the valence band, in two crystals, than an empirical model of spectra puts them; formation energies were 0.5 eV off for Schottky and Frenkel pairs, nearly all in halides, and a like calculation of neutral oxygen vacancies was 0.8 eV off."}, "notes": ["Charges from +3 to −3 were calculated, in a supercell of 48 atoms whose images lie 11.2 Å apart. There, at one mean-value k-point, away from Γ, VASP relaxed 29 defect structures with PBEsol, and then, with r²SCAN+rVV10, the best at each charge that the defect held. A relaxation stops, often at its first step in the second functional, once it is predicted to gain under 4 meV more in the first or 8 meV in the second, and that gain is counted. One that runs out of steps may have up to 50 meV left. The size correction (after Kumagai and Oba) uses a static permittivity of 13.0 to 13.7 by axis.", "The remaining notes are on the crystal's structure and ground state.", "r²SCAN+rVV10 puts Cu's and Ag's filled d levels too high, so such a compound's gap is typically 0.6 to 1.1 eV too narrow, and can close.", "With spin–orbit coupling a gap in r²SCAN+rVV10 is usually too narrow, so it needn't be nearer the real one than the gap without."], "caution": "Some of these results are doubtful; see the notes after them.", "structure": {"cell": {"a": 5.998, "c": 11.964}, "sites": [["Cu", "4a", 0, 0, 0], ["Ga", "4b", 0, 0, 0.5], ["Te", "8d", 0.2383, 0.25, 0.125]], "relaxed_in": "r²SCAN+rVV10", "starting_structure": "a calculated one from the Materials Project"}, "values": {"stable_charges": null, "transition_levels": null, "formation_energy_with_fermi_level_at_valence_band_top_eV": null, "formation_energy_with_fermi_level_in_mid_gap_eV": null}, "ground_state": {"method": "r²SCAN+rVV10", "program": "our DFT code", "energy_above_hull_meV_per_atom": 0, "magnetic_order": "none"}, "notes_on_the_results": {"notes": ["The band edges are HSE06's, by our DFT code, 1.4 eV apart. Aligned by the mean electrostatic potential, HSE06's valence-band top lies 0.40 eV below r²SCAN+rVV10's, and its conduction-band bottom 0.21 eV above r²SCAN+rVV10's, whose gap is 0.78 eV with the supercell's settings. These values leave out spin–orbit coupling, which narrows the ground state's gap by 0.19 eV. Unless it is said below, a deep level stays put while those edges move, so its depth changes by that edge's shift.", "The defect's levels aren't settled, since at a charge of +1 and −1 a run didn't finish or didn't settle, and at a charge of −3 the whole cell rearranged. Started from the same rearrangement, the perfect supercell gains nothing that matters in PBEsol, so the rearrangement is the defect's own, and reaches too far for this cell.", "The study goes on without counting those runs of the defect, so none of the numbers below is settled. As the Fermi level rises through the gap, the defect's charge goes from +2 to 0. (+2/0) lies 0.63 eV above the valence-band top and 0.77 eV below the conduction-band bottom. It takes more than one electron at once (negative U), and there the charge +1 lies 0.18 eV higher.", "At a charge of +2, with one unpaired electron and 94% of the atoms' spin on one Ce, it has 1 Cu at 3.00 Å, 6 Te at 3.00 to 3.39 Å and 2 Ga at 3.12 to 3.18 Å, where Cu had 4 Te at 2.55 Å (of which 1 Te is now 4.23 Å away), and lies 2.0 Å off the site. At a charge of 0, with one unpaired electron and 95% of the atoms' spin on one Ce, it has 2 Ga at 2.76 to 3.19 Å, 1 Cu at 3.05 Å and 6 Te at 3.06 to 3.33 Å, where Cu had 4 Te at 2.55 Å (of which 1 Te is now 4.72 Å away), and lies 2.5 Å off the site.", "Formation energy, not settled: 3.07 eV with the Fermi level in mid-gap (1.82 eV at the valence-band top and 3.07 eV at the conduction-band bottom), under the conditions of growth that favour the defect most, with chemical potentials, counted from the elements at 0 K, of −3.72 eV for Ce and −0.02 eV for Cu, in equilibrium with solid Ce₁₀Te₁₉ from the Materials Project, solid Cu₃Ga from the Materials Project and solid GaTe from the Materials Project.", "At a charge of +1 the defect can capture a hole from the valence-band top, which frees 0.81 eV. Its luminescence isn't settled, since its levels aren't, so these numbers are only for information. The atoms then move, by 13.0 amu^½ Å in mass-weighted distance, and give 0.68 eV to phonons, so the emission peaks at 0.12 eV. By the forces that set off that motion, the phonons' mean energy is 7 meV, and so the Huang–Rhys factor is 99. That makes the band 0.16 eV wide at half its height in the cold, and 0.44 eV at 300 K. The two states' parabolas cross 0.01 eV up, which is the classical barrier to capture without light. Any error in HSE06's gap passes into these energies. This capture is at the level (+2/+1), 0.81 eV above the valence-band top and 0.59 eV below the conduction-band bottom. That isn't among the levels above, since the state at a charge of +1 misses being stable by 0.18 eV where it comes nearest. In that state, it has 2 Ga at 2.75 to 3.16 Å, 1 Cu at 2.98 Å and 6 Te at 3.00 to 3.31 Å, where Cu had 4 Te at 2.55 Å (of which 1 Te is now 4.81 Å away), and lies 2.5 Å off the site.", "At a charge of +1, −1 and −3 at least one starting structure didn't settle, or rearranged the whole cell, and is left out. Where Ce has a partly filled d or f shell, its levels are less sure, since r²SCAN misplaces such a shell. Spin–orbit coupling is left out, though it is strong in the f shell of Ce.", "These further numbers aren't settled. Another state at a charge of −3 isn't counted, since the whole cell rearranged. If it is counted, then by r²SCAN+rVV10's own states, at +3, +2, +1, 0, −1, −2 and −3, the uncounted state at a charge of −3 misses being stable by 0.71 eV.", "At a charge of +2 and 0 it has moved so far that it is really an interstitial beside a vacancy. Only the nearest neighbours are listed, so longer bonds may be left out.", "The remaining notes are on the crystal's structure and ground state.", "Learned potentials relaxed some other structures of this formula and put them higher, and DFT didn't calculate them, so one may still be lower."]}, "run_times": {"this_property": ["Our DFT code, r²SCAN single point, 2 runs (8 atoms): 7 s (75 k-points) and 12 s (200 k-points) on 4 vCPUs (AMD EPYC).", "Our DFT code, r²SCAN single point with band energies, 3 runs (8 atoms): from 9 s (147 k-points, bands at 3 k-points) to 21 s (147 k-points, bands at 70 k-points) on 4 vCPUs (AMD EPYC), summing to 39 s.", "Our DFT code, HSE06 single point with band energies (8 atoms, 75 k-points, bands at 2 k-points): 49 s on 16 vCPUs (AMD EPYC).", "Our DFT code, r²SCAN DFPT Γ-point phonons, permittivity and Born charges with their ground state (8 atoms, 147 k-points, further k-points of its own for the field's response): 54 s on 16 vCPUs (AMD EPYC).", "pydefect, finite-size charge corrections, 32 runs: 2 to 3 s each on 4 vCPUs, summing to 79 s.", "Its runs, timed or not, include those on the perfect crystal, and any on an element, but not those behind its hull of competing phases."]}}